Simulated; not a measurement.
{"formula": "Li2AgNiCl6", "space_group": "P1", "property": "refractive index and optical absorption", "method": {"name": "r²SCAN+U by independent particles, moved to HSE06's gap, without excitons, local fields, phonons or spin–orbit coupling", "program": "dft", "known_error": "We have no test on magnets, and in our tests on 54 other crystals with direct gaps over 1.2 eV, it missed the refractive index measured below the gap by 3% on average."}, "notes": ["HSE06 can hold up moments and open a false gap in a compound that is really a metal, as many with one d electron or a mixed valence are.", "The onsets share the error of HSE06's gap. In our tests on 44 magnetic insulators of 3d metals, HSE06 missed the measured gap, mostly an edge of absorption, by 0.7 eV on average, and was usually too wide.", "The remaining notes are on the crystal's structure and ground state.", "r²SCAN+U can choose the wrong magnetic order, or give one to a crystal that really has none."], "caution": "Some of these results are doubtful; see the notes after them.", "structure": {"cell": {"a": 6.178, "b": 6.311, "c": 6.681, "alpha": 63.44, "beta": 89.29, "gamma": 62.49}, "sites": [["Li", "1a", 0, 0, 0], ["Li", "1a", 0.4873, 0.0395, 0.4727], ["Ag", "1a", 0.2863, 0.4277, 0.9096], ["Ni", "1a", 0.7955, 0.417, 0.4234], ["Cl", "1a", 0.0572, 0.2471, 0.1905], ["Cl", "1a", 0.1844, 0.2484, 0.6837], ["Cl", "1a", 0.4068, 0.5457, 0.1857], ["Cl", "1a", 0.5593, 0.5635, 0.6748], ["Cl", "1a", 0.7217, 0.8665, 0.2123], ["Cl", "1a", 0.8609, 0.972, 0.6645]], "relaxed_in": "r²SCAN+U (U = 2.4 eV on Ni)", "starting_structure": "a calculated one from the Alexandria database"}, "values": {"refractive_index_at_long_wavelengths": 2.24, "electronic_permittivity": 5.03, "refractive_index_at_589_nm": 2.46, "refractive_index_at_589_nm_by_polarisation": {"at 63° from a": 1.82, "at 47° from c": 2.75, "at 29° from b": 2.8}, "birefringence_at_long_wavelengths": 0.563, "birefringence_at_589_nm": 0.981, "abbe_number": null, "onset_of_direct_absorption_at_1_per_μm_eV": 1.42, "onset_above_band_gap_eV": 0.11, "onset_of_direct_absorption_at_10_per_μm_eV": 1.55, "direct_absorption_at_589_nm_per_μm": 17, "efficiency_of_an_ideal_solar_cell_0.5_μm_thick_by_direct_absorption_percent": 29.8}, "ground_state": {"method": "r²SCAN+U", "program": "dft", "energy_above_hull_meV_per_atom": 45, "magnetic_order": "antiferromagnetic", "kind_of_order_is_decided_in_this_method": false}, "notes_on_the_results": {"notes": ["Every transition is moved up by 0.83 eV, which makes the least direct gap 1.40 eV, as in HSE06. The band gap in HSE06 is 1.31 eV, and without phonons nothing is absorbed between the two.", "The transition across r²SCAN+U's least direct gap is weak: its Kane energy 2|p|²/m is 0.03 eV, as a mean over polarisations. No transition at that point up to 3.0 eV higher has a mean Kane energy of 1 eV.", "Some polarisation reaches 1 per μm at 1.40 eV, and at 1.51 eV all of them do, a spread of 0.10 eV. The first polarisation lies at 26° from b and the last at 48° from b, 72° apart.", "Up to 8 eV, the mean ε₂, smoothed by 0.1 eV, has peaks of 3.3 at 1.6 eV, 4.5 at 2.3 eV, 2.0 at 3.9 eV and 0.97 at 5.3 eV.", "Light of 589 nm lies above the direct gap, so the index there is the real part of a complex one, which we haven't tested and which can change fast with the wavelength. The mean index doesn't rise from 656 nm to 486, where it is 2.46 and 1.82, so it has no Abbe number.", "Sunlight (AM1.5G) offers 35.7 mA/cm² above the band gap of 1.31 eV, of which a film 500 nm thick on a mirror, with no reflection at its front, absorbs 32.1 by direct transitions. With only the radiative loss of a perfect absorber with that gap, a film's efficiency would be 29.8%. That is as uncertain as the absorption near the edge.", "The shift exceeds the gap that it corrects, so the strength of the absorption near the edge is uncertain. Where that absorption is strong, the index is uncertain too, even at long wavelengths. In a magnet one shift for all transitions is crude, and those within an ion's own shell, which colour many such crystals, are missing.", "The remaining notes are on the crystal's structure and ground state.", "The crystal's relaxation began in space group R3 with 10 atoms in the primitive cell, and didn't keep that symmetry.", "Against the structure on which the magnetic orders were first compared, the lowest one's relaxation strains the crystal by up to 5.9% and shifts atoms by up to 0.15 Å.", "The crystal has moments on Ag, which has no U, and in our tests on such compounds the gap in r²SCAN+U was typically a third of HSE06's."]}, "run_times": {"this_property": ["HSE06 single point with band energies (20 atoms, 18 k-points, bands at 6 k-points, spin-polarised): 1.8 min on 16 vCPUs (Intel Xeon).", "r²SCAN+U single point with independent-particle optics (20 atoms, 224 k-points, 172 bands, k·p interpolation between the k-points, spin-polarised): 9.4 min on 16 vCPUs (Intel Xeon).", "r²SCAN+U single point with independent-particle optics (20 atoms, 224 k-points, 1 k-point for the optics, 39 empty bands, spin-polarised): 5.7 min on 16 vCPUs (Intel Xeon).", "Together these used 4.5 vCPU-hours."]}}